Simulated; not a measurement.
{"formula": "Mn6Ni16Si7", "space_group": "Fm-3m", "property": "a calculation that gave no result", "of": {"calculation": "the vibrations' shifts with pressure"}, "method": {"name": "the vibrations' shifts with pressure, for the crystal as relaxed in r²SCAN", "program": "dft"}, "notes": ["The remaining notes are on the crystal's structure and ground state.", "r²SCAN can give a metal moments that are too large, or that the real one lacks, and can choose the wrong order."], "caution": "The crystal's structure or ground state is in some doubt; see the notes after the results.", "structure": {"cell": {"a": 11.044}, "sites": [["Mn", "24e", 0.3007, 0, 0], ["Ni", "32f", 0.1179, 0.1179, 0.1179], ["Ni", "32f", 0.3337, 0.3337, 0.3337], ["Si", "4a", 0, 0, 0], ["Si", "24d", 0, 0.25, 0.25]], "relaxed_in": "r²SCAN", "starting_structure": "a measured one from the Crystallography Open Database"}, "ground_state": {"method": "r²SCAN", "program": "dft", "energy_above_hull_meV_per_atom": 0, "magnetic_order": "antiferromagnetic"}, "notes_on_the_results": {"notes": ["It was stopped before it finished.", "The remaining notes are on the crystal's structure and ground state.", "In its magnetic order, a distortion shifts atoms by up to 0.05 Å, which is averaged out in the structure that is given."]}, "run_times": {"this_calculation": ["r²SCAN relaxation in a fixed cell, 5 runs (58 atoms, 150 k-points, spin-polarised): from 2.0 min (2 steps) to 5.7 min (4 steps) on 16 vCPUs (AMD EPYC), summing to 19 min.", "r²SCAN finite-difference Γ-point phonons with their ground state, unfinished (58 atoms, 150 k-points, spin-polarised): 8.3 h on 32 vCPUs (Intel Xeon).", "Together these used 272 vCPU-hours."]}}